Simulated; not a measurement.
{"material": "amorphous SiO₂/largely crystalline HfO₂ with an oxide layer of 75% Y and 25% Li", "family": "dipole layers between amorphous silica and largely crystalline hafnia", "design": {"dopant": "Li", "codopant": "Y", "share": 75}, "added_cations_1e14_per_cm2": {"Li": 1.81, "Y": 5.44}, "method": "Learned potentials made this structure. NEP89 quenched the two films, and PET-MAD relaxed them, and then, with every mass set to 25 u, melted the middle of the stack at 5000 K, held it at 3200 K for 4.5 ps, cooled it to 1400 K in 9 ps and then to 100 K, and relaxed it. r²SCAN at 500 eV (PAW, Γ point, dipole correction) then relaxed it for up to 12 steps, towards 0.12 eV/Å. Atoms tagged 0 stayed where the potentials put them, and those tagged 2 moved as one body. The undoped stacks' and crystalline oxides' values were calculated beforehand in the DFT code, with the same PAW files. A threshold shift is the vacuum step of a blank, which is the same stack with a layer of HfO₂, less this stack's.", "check_against_measurements": "This method missed its check: for six elements, differences between mean shifts were 0.32 V off, where 0.25 was allowed and predicting no change gives 0.44. That supports a large change's direction, and not its size. The other quantities are unchecked. No measured shift was compared for Li. Measured with Y alone, in other stacks: −0.14 V for 0.1 nm of its oxide, and −0.22 V for 0.7 nm (Zheng et al., IEEE Transactions on Electron Devices, 2022).", "limits": "There is no silicon channel, gate metal or fixed charge, and the layer was put at the interface by hand. The potentials have no explicit long-range electrostatics. PET-MAD's energies favour large dipoles more than r²SCAN's do, so it probably exaggerates differences between layers. The slab's free faces can set its gap. The melt's height is fixed by an assumed volume for each oxide, which the added thickness mostly repeats.", "note": "This is one small glass. Its step scatters from glass to glass by 0.6 to 1.2 V, depending on the layer, so only the mean of many is a prediction. A state's shares are as the DFT code divides it among the atoms, and another division would give other shares.", "zero_of_the_shifts": "The blank only adds HfO₂ to HfO₂, which should shift nothing, yet its vacuum step lies 0.26 ± 0.05 V from that of the stack with no layer, for an unknown cause. So the zero of these shifts is unsure by about that much, and those from the blank were mostly more negative than the measured ones.", "threshold_shift_of_all_cells_V": {"mean": -0.529, "standard_error": 0.073, "cells": 128, "mean_from_the_stack_with_no_layer": -0.265}, "r2SCAN": {"vacuum_step_hafnia_less_silica_eV": -1.368, "slab_gap_eV": 3.697, "highest_filled_state_shares": {"Si": 0.04, "O": 0.94, "Hf": 0.0, "Y": 0.01, "Li": 0.02}, "lowest_empty_state_shares": {"Si": 0.0, "O": 0.4, "Hf": 0.57, "Y": 0.02, "Li": 0.0}, "threshold_shift_V": -0.564, "largest_force_left_eV_per_angstrom": 0.073, "dopants": {"Li": {"effective_coordination_number": 2.61, "oxygen_bond_angstrom": 1.916, "share_of_its_oxygens_on_Si": 0.5, "share_of_its_oxygens_on_Hf": 0.5}, "Y": {"effective_coordination_number": 5.48, "oxygen_bond_angstrom": 2.286, "share_of_its_oxygens_on_Si": 0.41, "share_of_its_oxygens_on_Hf": 0.63}}, "Si_O_Si_bridges": 42, "oxygens_on_one_Si": 12, "O_O_bonds": 0}, "structure_from_the_learned_potentials": {"cell_angstrom": [10.5, 10.5, 29.0], "elements": "Si O O O O Si Si O O O Si O Si O O Si Si O Si Si O O O O O O O Si O O Si O O O O O O O Si O Si Si O O Si O Si O O O O Si O O O O Si O O O Si O O Si O O Si O O Si Si Si O Hf Hf O O O O O O O O Hf O Hf O O O O O Hf O Hf O Hf O O O O O Hf Hf O O Hf Hf O O O O O Hf Hf O O O O Hf Hf O O O O Hf Hf O O O O Hf Hf O O Hf Hf O Hf Hf O O O Hf O O Y O Y Y O Y Li Y O O O O Y O O O Li", "tags": "000001011011011100101010101100101100001101100101011011011110000110100100221222121111112221212121122121112212111222111122122112111222222112212211111111111111111111", "positions_angstrom": [[2.89, 8.423, 5.933], [7.888, 6.806, 6.281], [8.286, 2.009, 7.26], [9.665, 8.575, 5.785], [4.387, 8.602, 5.358], [7.324, 2.176, 11.86], [6.776, 9.222, 8.815], [4.201, 3.663, 9.88], [0.678, 8.536, 12.356], [8.072, 8.752, 7.951], [8.738, 9.205, 14.491], [10.335, 6.8, 10.531], [1.938, 3.24, 7.0], [7.683, 10.484, 9.525], [4.953, 6.361, 11.335], [9.187, 5.717, 10.084], [1.843, 8.073, 8.474], [3.144, 2.26, 6.521], [6.389, 7.038, 11.039], [1.388, 6.0, 6.475], [6.113, 2.337, 10.809], [4.971, 0.527, 5.768], [9.477, 10.198, 13.459], [1.742, 9.541, 5.576], [9.614, 4.335, 10.832], [8.966, 5.626, 8.47], [7.712, 6.116, 10.733], [9.606, 3.933, 12.424], [0.643, 9.047, 7.933], [0.4, 2.81, 6.696], [9.177, 0.671, 9.908], [2.182, 4.626, 6.237], [9.006, 9.423, 16.088], [0.097, 2.835, 13.066], [7.006, 9.18, 5.523], [5.868, 2.868, 6.212], [1.496, 6.551, 8.007], [10.315, 5.756, 6.178], [0.168, 10.089, 12.363], [6.237, 8.206, 9.916], [8.16, 8.385, 6.356], [6.097, 0.279, 14.194], [7.964, 3.495, 12.665], [10.125, 0.452, 6.305], [8.85, 5.644, 6.846], [2.689, 1.547, 10.349], [0.329, 9.528, 6.395], [2.045, 8.153, 10.062], [4.987, 1.571, 8.272], [8.647, 1.754, 11.018], [2.126, 6.597, 12.231], [9.874, 1.693, 7.277], [10.136, 10.248, 10.842], [1.332, 1.908, 15.338], [2.157, 7.042, 5.498], [6.128, 1.054, 15.638], [1.418, 2.077, 13.708], [1.968, 4.112, 11.058], [6.72, 7.707, 12.504], [5.635, 9.435, 7.688], [4.702, 1.822, 6.679], [6.578, 3.609, 8.574], [3.113, 8.473, 7.55], [1.171, 7.429, 11.224], [2.838, 2.671, 13.269], [1.97, 3.516, 8.585], [2.592, 3.071, 10.001], [10.328, 1.296, 8.762], [8.047, 4.34, 6.382], [5.436, 2.753, 9.378], [7.188, 3.207, 7.104], [5.518, 9.542, 6.074], [3.463, 2.066, 21.814], [10.462, 0.596, 23.208], [1.658, 7.193, 17.959], [6.958, 2.066, 21.819], [5.208, 4.554, 23.584], [5.214, 6.995, 23.635], [1.542, 5.844, 19.415], [5.214, 9.803, 23.581], [0.27, 3.408, 17.746], [5.42, 5.721, 13.988], [8.742, 8.662, 20.102], [3.437, 4.615, 19.345], [6.188, 0.505, 18.206], [8.88, 7.203, 17.181], [10.46, 4.594, 21.627], [10.457, 7.317, 21.822], [10.468, 9.845, 21.623], [8.776, 0.267, 18.665], [1.715, 9.8, 23.578], [4.22, 5.537, 15.698], [3.46, 4.595, 21.629], [5.117, 2.194, 17.133], [10.461, 2.069, 21.821], [6.769, 4.305, 19.506], [1.706, 8.685, 19.932], [3.461, 7.315, 21.825], [8.709, 4.554, 23.583], [5.152, 3.244, 19.978], [6.965, 7.313, 21.816], [0.017, 4.42, 19.528], [3.543, 9.351, 15.817], [8.994, 5.59, 18.438], [1.715, 1.742, 23.631], [3.464, 0.596, 23.206], [1.717, 2.027, 17.305], [8.707, 6.998, 23.642], [4.616, 7.664, 15.539], [6.662, 1.193, 12.983], [8.713, 3.507, 20.002], [3.467, 9.84, 21.624], [6.961, 5.847, 23.211], [8.709, 3.184, 22.11], [7.252, 8.19, 17.942], [3.548, 0.718, 16.919], [3.113, 8.6, 17.661], [5.335, 5.641, 19.17], [6.96, 0.598, 23.21], [8.71, 8.434, 22.107], [8.825, 1.91, 16.076], [1.708, 4.55, 23.583], [8.715, 9.806, 23.575], [1.738, 3.396, 20.022], [7.925, 0.472, 16.864], [1.71, 8.431, 22.107], [8.021, 5.806, 15.924], [10.404, 8.298, 18.12], [1.3, 0.584, 18.623], [5.209, 1.747, 23.637], [5.21, 3.186, 22.109], [5.214, 8.432, 22.108], [1.705, 6.992, 23.637], [6.961, 9.843, 21.626], [10.456, 5.846, 23.213], [7.034, 9.558, 19.439], [7.148, 9.557, 14.426], [1.712, 3.184, 22.107], [3.458, 5.845, 23.214], [3.365, 3.028, 18.008], [8.709, 1.746, 23.636], [6.962, 4.591, 21.628], [10.409, 9.748, 19.477], [5.216, 8.784, 19.89], [4.654, 10.029, 14.01], [3.428, 4.675, 12.375], [0.412, 6.542, 16.459], [8.786, 3.899, 16.767], [0.87, 6.842, 14.286], [9.739, 5.264, 13.34], [7.66, 6.018, 13.773], [3.06, 1.116, 12.004], [3.354, 10.004, 19.322], [2.71, 5.508, 14.494], [2.053, 8.633, 14.905], [1.335, 0.58, 12.918], [6.867, 3.269, 17.766], [4.643, 7.66, 13.27], [3.242, 5.792, 17.529], [4.854, 3.664, 15.895], [9.123, 7.672, 14.261], [5.432, 7.366, 18.519]]}, "structure_after_r2SCAN": {"cell_angstrom": [10.5, 10.5, 29.0], "elements": "Si O O O O Si Si O O O Si O Si O O Si Si O Si Si O O O O O O O Si O O Si O O O O O O O Si O Si Si O O Si O Si O O O O Si O O O O Si O O O Si O O Si O O Si O O Si Si Si O Hf Hf O O O O O O O O Hf O Hf O O O O O Hf O Hf O Hf O O O O O Hf Hf O O Hf Hf O O O O O Hf Hf O O O O Hf Hf O O O O Hf Hf O O O O Hf Hf O O Hf Hf O Hf Hf O O O Hf O O Y O Y Y O Y Li Y O O O O Y O O O Li", "tags": "000001011011011100101010101100101100001101100101011011011110000110100100221222121111112221212121122121112212111222111122122112111222222112212211111111111111111111", "positions_angstrom": [[2.89, 8.423, 5.933], [7.888, 6.806, 6.281], [8.286, 2.009, 7.26], [9.665, 8.575, 5.785], [4.387, 8.602, 5.358], [7.341, 2.013, 11.81], [6.776, 9.222, 8.815], [4.172, 3.538, 9.962], [0.602, 8.312, 12.274], [8.072, 8.752, 7.951], [8.693, 9.011, 14.384], [10.483, 6.569, 10.482], [1.938, 3.24, 7.0], [7.658, 10.51, 9.477], [5.016, 6.226, 11.135], [9.219, 5.627, 10.066], [1.843, 8.073, 8.474], [3.144, 2.26, 6.521], [6.408, 7.0, 10.987], [1.388, 6.0, 6.475], [6.167, 2.261, 10.749], [4.971, 0.527, 5.768], [9.347, 9.944, 13.252], [1.742, 9.541, 5.576], [9.526, 4.172, 10.723], [8.966, 5.626, 8.47], [7.811, 6.142, 10.783], [9.577, 3.766, 12.312], [0.643, 9.047, 7.933], [0.4, 2.81, 6.696], [9.189, 0.594, 9.856], [2.182, 4.626, 6.237], [9.099, 9.258, 15.928], [0.066, 2.667, 12.942], [7.006, 9.18, 5.523], [5.868, 2.868, 6.212], [1.496, 6.551, 8.007], [10.315, 5.756, 6.178], [0.085, 9.858, 12.219], [6.275, 8.219, 9.929], [8.16, 8.385, 6.356], [5.981, 0.097, 14.022], [7.933, 3.343, 12.628], [10.125, 0.452, 6.305], [8.85, 5.644, 6.846], [2.608, 1.416, 10.22], [0.329, 9.528, 6.395], [2.072, 8.146, 10.055], [4.987, 1.571, 8.272], [8.713, 1.619, 11.041], [2.314, 6.537, 12.138], [9.874, 1.693, 7.277], [10.099, 10.034, 10.687], [1.216, 1.647, 15.153], [2.157, 7.042, 5.498], [5.85, 0.919, 15.412], [1.357, 1.847, 13.548], [1.9, 3.95, 11.072], [6.598, 7.628, 12.495], [5.635, 9.435, 7.688], [4.702, 1.822, 6.679], [6.578, 3.609, 8.574], [3.113, 8.473, 7.55], [1.263, 7.285, 11.167], [2.813, 2.38, 13.138], [1.97, 3.516, 8.585], [2.538, 2.958, 9.977], [10.328, 1.296, 8.762], [8.047, 4.34, 6.382], [5.444, 2.729, 9.373], [7.188, 3.207, 7.104], [5.518, 9.542, 6.074], [3.276, 1.771, 21.469], [10.275, 0.301, 22.862], [1.51, 6.974, 17.772], [6.771, 1.771, 21.474], [5.02, 4.258, 23.239], [5.026, 6.7, 23.29], [1.377, 5.558, 19.154], [5.027, 9.508, 23.236], [0.055, 3.141, 17.423], [5.232, 5.456, 13.722], [8.536, 8.362, 19.769], [3.271, 4.378, 19.044], [5.995, 0.248, 17.928], [8.735, 6.939, 16.853], [10.272, 4.299, 21.282], [10.27, 7.022, 21.477], [10.28, 9.55, 21.278], [8.576, -0.01, 18.359], [1.528, 9.505, 23.233], [4.113, 5.323, 15.51], [3.272, 4.3, 21.284], [4.959, 1.991, 16.974], [10.273, 1.774, 21.476], [6.633, 4.076, 19.177], [1.536, 8.385, 19.595], [3.273, 7.02, 21.48], [8.521, 4.258, 23.238], [4.99, 2.966, 19.599], [6.778, 7.018, 21.471], [-0.176, 4.155, 19.192], [3.462, 9.126, 15.619], [8.792, 5.328, 18.138], [1.527, 1.447, 23.286], [3.276, 0.301, 22.861], [1.542, 1.779, 17.117], [8.519, 6.703, 23.297], [4.548, 7.434, 15.318], [6.64, 0.961, 12.831], [8.546, 3.223, 19.68], [3.279, 9.545, 21.279], [6.774, 5.552, 22.866], [8.522, 2.888, 21.764], [7.094, 7.979, 17.536], [3.38, 0.46, 16.769], [3.006, 8.331, 17.403], [5.18, 5.393, 18.866], [6.772, 0.303, 22.865], [8.523, 8.138, 21.762], [8.581, 1.609, 15.714], [1.521, 4.255, 23.238], [8.527, 9.511, 23.23], [1.536, 3.084, 19.667], [7.708, 0.172, 16.535], [1.523, 8.136, 21.762], [7.841, 5.496, 15.648], [10.217, 7.978, 17.884], [1.107, 0.302, 18.378], [5.021, 1.452, 23.292], [5.022, 2.891, 21.764], [5.026, 8.136, 21.763], [1.517, 6.697, 23.292], [6.774, 9.548, 21.281], [10.268, 5.551, 22.868], [6.847, 9.276, 19.103], [7.128, 9.527, 14.537], [1.524, 2.889, 21.762], [3.27, 5.55, 22.869], [3.163, 2.84, 17.692], [8.521, 1.451, 23.291], [6.774, 4.296, 21.283], [10.19, 9.483, 19.154], [5.033, 8.493, 19.563], [4.607, 9.771, 13.75], [3.464, 4.415, 12.333], [0.29, 6.276, 16.236], [8.601, 3.581, 16.433], [0.78, 6.574, 14.147], [9.703, 5.114, 13.194], [7.511, 5.795, 13.553], [2.977, 0.881, 11.847], [3.185, 9.768, 19.022], [2.57, 5.204, 14.357], [2.015, 8.392, 14.672], [1.24, 0.366, 12.747], [6.754, 2.982, 17.498], [4.432, 7.455, 13.044], [3.106, 5.61, 17.305], [4.796, 3.502, 15.738], [8.949, 7.443, 14.208], [5.162, 7.132, 18.149]]}, "run_times": ["melt and quench of 2 cells with the learned potential PET-MAD, 64 runs (162 atoms): 1,920 to 5,790 s each on 4 vCPUs (AMD EPYC, Intel Xeon).", "r²SCAN relaxation, 128 runs (162 atoms): 92 to 1,271 s each on 16 vCPUs (AMD EPYC, Intel Xeon).", "HSE06 single point, 4 runs (162 atoms): 438 to 804 s each on 16 vCPUs (AMD EPYC, Intel Xeon)."]}